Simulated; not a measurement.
{"formula": "Y2Si2O7", "space_group": "C2/m", "property": "point defect", "of": {"defect": "F on O's site", "site": ["O", "4i", 0.3798, 0, 0.7144]}, "method": {"name": "HSE06 supercell at one k-point, with the atoms held where r²SCAN left them after a search in PBEsol, and corrected for its size", "program": "VASP 6.6.1, with our DFT code for the band gap and the permittivities, and pydefect 0.10.1 for the correction", "known_error": "Twenty donors' levels were 0.13 eV from measured ones on average, but the eight deeper than 0.1 eV were 0.3 off and the worst 1.2."}, "notes": ["Only the nearest neighbours are listed, so longer bonds may be left out.", "The remaining notes are on the crystal's structure and ground state.", "The gap in r²SCAN is typically 20 to 30% too narrow, by our tests."], "caution": "Some of these results are doubtful; see the notes after them.", "values": {"host_band_gap_eV": 6.59, "stable_charges": [1, -1], "transition_levels": [{"charges": "+1/-1", "above_valence_band_eV": 5.41, "below_conduction_band_eV": 1.19}]}, "structure": {"cell": {"a": 6.884, "b": 8.992, "c": 4.732, "beta": 101.8}, "sites": [["Y", "4g", 0, 0.3065, 0], ["Si", "4i", 0.2179, 0, 0.4128], ["O", "2c", 0, 0, 0.5], ["O", "4i", 0.3798, 0, 0.7144], ["O", "8j", 0.2357, 0.1489, 0.2224]], "relaxed_in": "r²SCAN", "starting_structure": "a measured one from the Crystallography Open Database"}, "ground_state": {"method": "r²SCAN", "program": "our DFT code", "energy_above_hull_meV_per_atom": 0, "magnetic_order": "none"}, "notes_on_the_results": {"notes": ["Charges from +1 to −1 were calculated, in a supercell of 66 atoms whose images lie 9.5 Å apart. There, at one mean-value k-point, away from Γ, VASP relaxed eleven defect structures with PBEsol, and then, with r²SCAN, the best at each charge that the defect held. A relaxation stops, often at its first step in the second functional, once it is predicted to gain under 4 meV more in the first or 8 meV in the second, and that gain is counted. One that runs out of steps may have up to 50 meV left. The size correction (after Kumagai and Oba) uses a static permittivity of 8.1 to 9.4 by axis. Of three sites it is on the one that is lowest at a charge of +1, by 0.07 and 0.53 eV in PBEsol. Its other charges were started only there, and on another site its levels may differ.", "VASP then ran HSE06 on three of the defect's structures and on the perfect cell, with the atoms held. Those are the states that were stable in r²SCAN or might become so, and the hybrid hasn't tested any other charge. The valence-band top is the perfect cell's highest level, moved by r²SCAN's step from its k-point to the true top, and the gap of 6.6 eV is HSE06's by our DFT code.", "As the Fermi level rises through the gap, the defect's charge goes from +1 to −1. (+1/−1) lies 5.41 eV above the valence-band top and 1.19 eV below the conduction-band bottom. It takes more than one electron at once (negative U), and there the charge 0 lies 0.47 eV higher.", "Counting from the valence-band top, the study from r²SCAN's energies, in the same gap, has (+1/−1) at 5.35 eV.", "At a charge of +1, it has 1 Si at 1.69 Å and 2 Y at 2.46 Å, where O had 1 Si at 1.62 Å and 2 Y at 2.25 Å. At a charge of −1, it has 2 Y at 2.15 Å, where O had 1 Si at 1.62 Å and 2 Y at 2.25 Å, and one Si atom has moved 1.0 Å away from the defect's site.", "HSE06 often makes so wide a gap too narrow, by a few tenths of an eV or, in the widest, by over 2 eV, so levels may lie further from one edge or both than is given, and one just inside the true gap may be missed."]}, "run_times": {"this_property": ["Our DFT code, r²SCAN single point (11 atoms, 75 k-points): 4 s on 4 vCPUs (AMD EPYC).", "Our DFT code, HSE06 single point with band energies (11 atoms, 36 k-points, bands at 2 k-points): 18 s on 16 vCPUs (AMD EPYC).", "Our DFT code, r²SCAN single point with band energies (11 atoms, 150 k-points, bands at 4 k-points): 4 s on 4 vCPUs (AMD EPYC).", "Our DFT code, r²SCAN DFPT Γ-point phonons, permittivity and Born charges with their ground state (11 atoms, 75 k-points, 75-point k-mesh for the density and further k-points of its own for the field's response): 20 s on 16 vCPUs (AMD EPYC).", "pydefect, finite-size charge corrections, 12 runs: 2 to 3 s each on 4 vCPUs (AMD EPYC), summing to 29 s.", "Its runs, timed or not, include those on the perfect crystal, and the semilocal search for the defect's structures."]}}